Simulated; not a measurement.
{"formula": "Li6Mn2O5F2", "space_group": "P1", "property": "Bader charges", "method": {"name": "r²SCAN+U (U = 1.7 eV on Mn), with Bader's analysis of the density", "program": "our DFT code", "known_error": "In our tests on over 100 crystals, our DFT code's and VASP's mean charges of an element differed by 0.01 e in the median, and by about 0.3 e at most, in perchlorates, where our DFT code's match a calculation with all the electrons."}, "notes": ["Sites are numbered by element in the order of the structure's list, and are given only where an element's atoms differ by 0.05 e or more.", "A Bader charge is not an oxidation state: in a salt it's usually smaller, and in an alloy it also counts how the atoms share the space.", "Our own script averages the atoms' charges, and gives any maximum of the density on a bond between two like atoms of a non-metal or metalloid to those atoms.", "The remaining notes are on the crystal's structure and ground state.", "In our tests on oxides, the gap in r²SCAN with a U missed measured ones by 0.5 eV on average, and was about as often too wide as too narrow.", "r²SCAN+U can choose the wrong magnetic order, or give one to a crystal that really has none."], "values": {"mean_charges_e": {"Li": 0.89, "Mn": 1.8, "O": -1.43, "F": -0.91}, "charges_of_unlike_sites_e": {"O1": -1.43, "O2": -1.41, "O3": -1.43, "O4": -1.39, "O5": -1.47, "O6": -1.45, "O7": -1.4, "O8": -1.46, "O9": -1.47, "O10": -1.38}, "mean_basin_volumes_Å3": {"Li": 3.0, "Mn": 8.1, "O": 15.3, "F": 13.8}}, "structure": {"cell": {"a": 5.718, "b": 5.715, "c": 9.758, "alpha": 92.75, "beta": 97.09, "gamma": 117.73}, "sites": [["Li", "1a", 0, 0, 0], ["Li", "1a", -0.0179, 0.7121, 0.512], ["Li", "1a", 0.1413, 0.5526, 0.7309], ["Li", "1a", 0.1845, 0.3444, 0.2227], ["Li", "1a", 0.4044, 0.6788, 0.5367], ["Li", "1a", 0.4271, 0.1592, 0.5083], ["Li", "1a", 0.4647, 0.9825, 0.0129], ["Li", "1a", 0.5096, 0.5051, 0.0315], ["Li", "1a", 0.6677, 0.5303, 0.7078], ["Li", "1a", 0.6996, 0.1076, 0.7229], ["Li", "1a", 0.7312, 0.3412, 0.2246], ["Li", "1a", 0.7424, 0.8981, 0.2194], ["Mn", "1a", 0.1892, 0.0706, 0.7543], ["Mn", "1a", 0.2339, 0.8618, 0.2503], ["Mn", "1a", 0.9273, 0.1874, 0.4837], ["Mn", "1a", 0.9859, 0.4806, 0.9899], ["O", "1a", 0.0716, 0.0114, 0.3674], ["O", "1a", 0.0436, 0.2565, 0.8569], ["O", "1a", 0.1077, 0.7945, 0.8788], ["O", "1a", 0.2632, 0.3338, 0.6178], ["O", "1a", 0.3189, 0.8946, 0.6452], ["O", "1a", 0.3629, 0.6883, 0.1318], ["O", "1a", 0.5914, 0.0554, 0.357], ["O", "1a", 0.8094, 0.3736, 0.5937], ["O", "1a", 0.8478, 0.1865, 0.093], ["O", "1a", 0.8921, 0.6792, 0.1257], ["F", "1a", 0.1217, 0.5347, 0.3757], ["F", "1a", 0.3675, 0.2051, 0.1238], ["F", "1a", 0.5808, 0.3533, 0.8688], ["F", "1a", 0.7672, 0.8358, 0.6126]], "relaxed_in": "r²SCAN+U (U = 1.7 eV on Mn)", "starting_structure": "a calculated one from the Materials Project"}, "ground_state": {"method": "r²SCAN+U", "program": "our DFT code", "energy_above_hull_meV_per_atom": 85, "magnetic_order": "ferrimagnetic"}, "notes_on_the_results": {"notes": ["The remaining notes are on the crystal's structure and ground state.", "Its opposed Mn moments are equal, as in an antiferromagnet, and it counts as ferrimagnetic only because no symmetry relates their sites."]}, "run_times": {"this_property": ["Our DFT code, r²SCAN+U single point with Bader charges (30 atoms, 168 k-points, spin-polarised): 99 s on 16 vCPUs (AMD EPYC)."]}}